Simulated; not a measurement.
{"formula": "NdCoGa", "space_group": "Pnma", "property": "magnetic moments under pressure", "method": {"name": "r²SCAN, from cells of slightly less and more volume with the shape and atoms relaxed, at 0 K", "program": "our DFT code", "known_error": "In our tests of r²SCAN on three strongly magnetic metals, the net moment's fall with pressure was within 12% of the measured one in two of them, but three times too small in YFe₂, and in 29 crystals whose d ln m/d ln V was 1 or more, another meta-GGA found no magnetic order in half, and typically differed by a factor of two in the rest; none of those tests used our PAW files with 4f in the core."}, "notes": ["The remaining notes are on the crystal's structure and ground state.", "Nd is calculated as trivalent, with its 4f electrons held in the core, so their moment and levels are left out. Its PAW file is pslibrary's, regenerated with an added f projector that was set by agreement with VASP.", "r²SCAN puts the magnetic metals Cr, Fe and Co too low in energy beside many of their compounds, so one that has been made can seem unstable, most of all where that element is among its competing phases.", "A non-collinear magnetic order, of which none was calculated, may be lower.", "r²SCAN can give a metal moments that are too large, or that the real one lacks, and can choose the wrong order."], "caution": "The crystal's structure or ground state is in some doubt; see the notes after the results.", "structure": {"cell": {"a": 7.536, "b": 4.557, "c": 6.794}, "sites": [["Nd", "4c", 0.0352, 0.25, 0.1857], ["Co", "4c", 0.3587, 0.25, 0.9321], ["Ga", "4c", 0.187, 0.25, 0.615]], "relaxed_in": "r²SCAN", "starting_structure": "a calculated one from the Materials Project"}, "values": {"log_moment_slope_with_log_volume": 1.28, "hydrostatic_bulk_modulus_GPa": 70.1}, "ground_state": {"method": "r²SCAN", "program": "our DFT code", "energy_above_hull_meV_per_atom": 75, "magnetic_order_without_4f_moments": "antiferromagnetic"}, "notes_on_the_results": {"notes": ["With 2% less and more volume (steps of 0.02 in ln V), and the shape and atoms relaxed, in the same magnetic order, the pressure changes by +1.45 and −1.35 GPa, which is a bulk modulus of 70.1 GPa. Each 1% of volume changes a by 0.31%, b by 0.29% and c by 0.40%.", "The integral of the spin density's size, which is 0.67 μB per atom, changes by −2.71% when squeezed and by +2.39% when stretched, so d ln m/d ln V is 1.28.", "The remaining notes are on the crystal's structure and ground state.", "The crystal's relaxation moved far from the starting structure.", "In its magnetic order, a distortion shifts atoms by up to 0.01 Å, which is averaged out in the structure that is given."]}, "run_times": {"this_property": ["Our DFT code, r²SCAN relaxation in a fixed cell, 7 runs (24 atoms, 200 k-points, spin-polarised): from 1.7 min (2 steps) to 2.8 min (4 steps) on 16 vCPUs (AMD EPYC), summing to 16 min."]}}